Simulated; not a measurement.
{"formula": "Mg4ZnO4(OH)2", "space_group": "P-3m1", "property": "relaxed structure and formation energy", "method": {"name": "r²SCAN+rVV10", "program": "dft", "known_error": "On layered crystals in our tests, it missed measured formation enthalpies by 0.08 eV per atom and volumes by 1.9% on average. Its competing phases and elements may have used any of our builds. Put on one zero, their energies agreed within 0.13 meV per atom in nine of ten, but about one magnetic run in fifty ended in another state."}, "notes": ["A learned potential took the relaxation's first steps, and DFT finished it. No distortion of lower symmetry was looked for, except any that an order of spins or orbitals brings, so the crystal may be unstable against one.", "The hull is built from a list of measured and predicted phases of these elements, in the same method. Most of those were relaxed by a learned potential and then loosely by DFT, which in a few left the potential's cell as it was.", "A label such as Mg1 counts that element's sites, in the structure's order.", "The formation energy is relative to hcp Mg, hcp Zn, O₂ molecules and H₂ molecules.", "Our list of phases has no other structure of this formula, so none was compared.", "The gap in r²SCAN+rVV10 is typically 20 to 30% too narrow, by our tests."], "values": {"formation_energy_eV_per_atom": -2.359, "energy_above_hull_meV_per_atom": 27, "cohesive_energy_eV_per_atom": 4.72, "band_gap_eV": 4.06, "gap_is_direct": true, "least_direct_gap_eV": 4.06, "density_g_per_cm3": 3.78, "volume_Å3_per_atom": 8.8, "magnetic_order": "none", "dimensions_of_bonding": 2, "is_polar": false, "nearest_neighbours_Å": {"O–H": 0.96, "Mg–O": 2.04, "Zn–O": 2.14}, "neighbours": {"Mg1": "6 O (3 at 2.10 and 3 at 2.12 Å) [MgO₆ octahedron]", "Mg2": "6 O (3 at 2.04 and 3 at 2.12 Å) [MgO₆ octahedron, angles 87 to 95°]", "Zn": "6 O at 2.14 Å [ZnO₆ octahedron]", "O1": "6 Mg at 2.12 Å", "O2": "1 H at 0.96 Å and 3 Mg at 2.04 Å", "O3": "3 Mg at 2.10 Å and 3 Zn at 2.14 Å", "H": "1 O at 0.96 Å, facing 3 O at 2.50 Å (O–H···O 136°)"}, "shortest_distances_of_other_pairs_Å": {"Mg–Mg": 2.98, "Mg–Zn": 2.98, "Zn–Zn": 3.01}, "lowest_mixture_of_other_formulas": [{"formula": "MgO", "space_group": "Fm-3m", "share_of_atoms": 0.462, "formation_energy_eV_per_atom": -3.026, "structure_is_from": "the Materials Project"}, {"formula": "Mg(OH)2", "space_group": "P-3m1", "share_of_atoms": 0.385, "formation_energy_eV_per_atom": -1.908, "structure_is_from": "the Materials Project"}, {"formula": "ZnO", "space_group": "P6_3mc", "share_of_atoms": 0.154, "formation_energy_eV_per_atom": -1.665, "structure_is_from": "the Materials Project"}], "energy_above_that_mixture_meV_per_atom": 27}, "structure": {"cell": {"a": 3.012, "c": 14.555}, "sites": [["Mg", "2d", "1/3", "2/3", 0.1664], ["Mg", "2d", "1/3", "2/3", 0.6674], ["Zn", "1a", 0, 0, 0], ["O", "2c", 0, 0, 0.2493], ["O", "2d", "1/3", "2/3", 0.4054], ["O", "2d", "1/3", "2/3", 0.9146], ["H", "2d", "1/3", "2/3", 0.4712]], "relaxed_in": "r²SCAN+rVV10", "before_relaxation": {"source": "a calculated one, made by putting other elements into a structure from the Materials Project or the Crystallography Open Database and relaxing it with the learned potential PET-OMat", "space_group": "P-3m1", "cell": {"a": 3.062, "c": 14.933}, "sites": [["Mg", "2d", "1/3", "2/3", 0.1647], ["Mg", "2d", "1/3", "2/3", 0.6717], ["Zn", "1a", 0, 0, 0], ["O", "2c", 0, 0, 0.2464], ["O", "2d", "1/3", "2/3", 0.3993], ["O", "2d", "1/3", "2/3", 0.9151], ["H", "2d", "1/3", "2/3", 0.4641]]}}, "notes_on_the_results": {"notes": ["Through its 6 O, Mg1 shares edges with 9 Mg and 3 Zn, and corners with 3 Mg (Mg–O–Mg 180°) and 3 Zn. Through its 6 O, Mg2 shares edges with 9 Mg, and corners with 3 Mg (Mg–O–Mg 180°). Through its 6 O, Zn shares edges with 6 Mg and 6 Zn, and corners with 6 Mg.", "The strongest bonds, judged by their lengths, form layers, and the shortest contact between those is H–H at 1.93 Å. Between atoms other than H it is O–O at 3.26 Å.", "No moments survive from a start with parallel spins.", "The band gap is direct, at Γ. The valence bands are as high at A, to within 0.01 eV."]}, "run_times": {"relaxation_and_ground_state": ["r²SCAN+rVV10 single point (13 atoms, 128 k-points, spin-polarised): 8 s on 4 vCPUs (Intel Xeon).", "r²SCAN+rVV10 relaxation (13 atoms, 128 k-points, 8 steps): 13 s on 4 vCPUs (Intel Xeon).", "r²SCAN+rVV10 relaxation (13 atoms, 432 k-points, 2 steps): 6 s on 16 vCPUs (Intel Xeon).", "r²SCAN+rVV10 single point with band energies, 2 runs (13 atoms, 128 k-points): 7 s (bands at 12 k-points) and 12 s (bands at 80 k-points) on 4 vCPUs (Intel Xeon).", "Together these used 4.3 vCPU-minutes."]}}